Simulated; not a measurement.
{"formula": "K3ErSi3O8(OH)2", "space_group": "Pnma", "property": "Bader charges", "method": {"name": "r²SCAN, with Bader's analysis of the density", "program": "our DFT code", "known_error": "In our tests on ten compounds of lanthanides with 4f in the core, our DFT code's charge on the lanthanide was 0.03 to 0.08 e higher than VASP's, and no other element's differed by more."}, "notes": ["Sites are numbered by element in the order of the structure's list, and are given only where an element's atoms differ by 0.05 e or more.", "A Bader charge is not an oxidation state: in a salt it's usually smaller, and in an alloy it also counts how the atoms share the space.", "Our own script averages the atoms' charges, and gives any maximum of the density on a bond between two like atoms of a non-metal or metalloid to those atoms.", "The remaining notes are on the crystal's structure and ground state.", "Er is calculated as trivalent, with its 4f electrons held in the core, so their moment and levels are left out. Its PAW file is pslibrary's, regenerated with an added f projector that was set by agreement with VASP.", "The gap in r²SCAN is usually too narrow, but the 4f levels that are left out, above all Pr's and Tb's, can really lie inside a wide gap, and make the real one narrower still."], "structure": {"cell": {"a": 13.141, "b": 13.466, "c": 5.846}, "sites": [["K", "4c", 0.1273, 0.25, 0.0815], ["K", "8d", 0.1379, 0.0151, 0.4135], ["Er", "4c", 0.4596, 0.25, 0.9135], ["H", "8d", 0.0713, 0.0619, 0.8859], ["Si", "4c", 0.2474, 0.25, 0.5853], ["Si", "8d", 0.0986, 0.6035, 0.9126], ["O", "4c", 0.1261, 0.25, 0.5756], ["O", "4c", 0.2962, 0.25, 0.8351], ["O", "8d", 0.0313, 0.6307, 0.1354], ["O", "8d", 0.0429, 0.6305, 0.6765], ["O", "8d", 0.1305, 0.0166, 0.9133], ["O", "8d", 0.2128, 0.6532, 0.9336]], "relaxed_in": "r²SCAN", "starting_structure": "a calculated one from the Materials Project"}, "values": {"mean_charges_e": {"K": 0.87, "Er": 2.28, "H": 0.63, "Si": 3.31, "O": -1.61}, "charges_of_unlike_sites_e": {"O1": -1.61, "O2": -1.61, "O3": -1.6, "O4": -1.62, "O5": -1.52, "O6": -1.7}, "mean_basin_volumes_Å3": {"K": 20.0, "Er": 12.8, "H": 1.4, "Si": 2.8, "O": 17.4}}, "ground_state": {"method": "r²SCAN", "program": "our DFT code", "energy_above_hull_meV_per_atom": 0, "magnetic_order_without_4f_moments": "none"}, "run_times": {"this_property": ["Our DFT code, r²SCAN single point with Bader charges (76 atoms, 40 k-points): 77 s on 16 vCPUs (AMD EPYC)."]}}